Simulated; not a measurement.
{"formula": "LaSc4Pd5", "space_group": "P4/mmm", "property": "electric field gradients and quadrupole couplings", "method": {"name": "r²SCAN", "program": "our DFT code", "known_error": "In our tests on 74 crystals, 83 quadrupole couplings of various elements lay typically 10% from the measured ones, and within 25% four times in five, though small ones can be far off."}, "notes": ["The gradients are for atoms at rest. Vzz is the tensor's principal value of largest size. A coupling is the size of eQVzz/h, for the isotope's tabulated quadrupole moment Q (Stone, IAEA, INDC(NDS)-0833, 2021). A site's number counts its element's sites in the structure's order."], "caution": "Some of these results are doubtful; see the notes after them.", "structure": {"cell": {"a": 3.346, "c": 16.992}, "sites": [["La", "1a", 0, 0, 0], ["Sc", "2g", 0, 0, 0.2148], ["Sc", "2g", 0, 0, 0.4052], ["Pd", "1d", 0.5, 0.5, 0.5], ["Pd", "2h", 0.5, 0.5, 0.1303], ["Pd", "2h", 0.5, 0.5, 0.3136]], "relaxed_in": "r²SCAN", "starting_structure": "a calculated one from the Alexandria database"}, "values": {"sites": {"La": {"Vzz_1e21_V_per_m2": -20.9, "asymmetry": 0.0, "isotope": "139La", "quadrupole_coupling_size_MHz": 104, "highest_NQR_line_MHz": 22.3}, "Sc1": {"Vzz_1e21_V_per_m2": 1.36, "asymmetry": 0.0, "Vzz_axis": "along c", "isotope": "45Sc", "quadrupole_coupling_size_MHz": 7.26, "highest_NQR_line_MHz": 1.56}, "Sc2": {"Vzz_1e21_V_per_m2": 1.21, "asymmetry": 0.0, "Vzz_axis": "along c", "isotope": "45Sc", "quadrupole_coupling_size_MHz": 6.45, "highest_NQR_line_MHz": 1.38}, "Pd1": {"Vzz_1e21_V_per_m2": -2.84, "asymmetry": 0.0, "isotope": "105Pd", "quadrupole_coupling_size_MHz": 45.3, "highest_NQR_line_MHz": 13.6}, "Pd2": {"Vzz_1e21_V_per_m2": -2.78, "asymmetry": 0.0, "isotope": "105Pd", "quadrupole_coupling_size_MHz": 44.4, "highest_NQR_line_MHz": 13.3}, "Pd3": {"Vzz_1e21_V_per_m2": -3.05, "asymmetry": 0.0, "isotope": "105Pd", "quadrupole_coupling_size_MHz": 48.7, "highest_NQR_line_MHz": 14.6}}}, "ground_state": {"method": "r²SCAN", "program": "our DFT code", "energy_above_hull_meV_per_atom": 18, "magnetic_order": "none"}, "notes_on_the_results": {"notes": ["The gradient at Pd1, Pd2 and Pd3 is what is left of large parts that cancel. In our repeats of gradients over 0.3 × 10²¹ V/m² that passed our other checks, our DFT code's and VASP's sizes differed by over a quarter at 3 of 36 sites of Pd and 12 of 55 of Pt.", "At La, Pd1, Pd2 and Pd3, a coarser mesh of k-points may change the gradient by up to a quarter, or by 0.04 × 10²¹ V/m² where it is small."]}, "run_times": {"this_property": ["Our DFT code, r²SCAN single point with electric field gradients (10 atoms, 2,166 k-points): 16 s on 16 vCPUs (AMD EPYC).", "Our DFT code, r²SCAN single point with electric field gradients (10 atoms, 968 k-points): 37 s on 4 vCPUs (AMD EPYC).", "Together these used 6.7 vCPU-minutes."]}}